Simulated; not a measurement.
{"fragment": "Si(CH3)3(OCH(CH2N(CH3)2)(CH3))", "formula": "SiC8H21NO", "face": "Ni(111)", "about": "Part of a network of reactions for the thermal atomic layer deposition of Ni on itself. The slab was cut from the crystal at rev-vdW-DF2's lattice (a = 3.497 Å), and is 6.1 Å thick, with its lowest 50% of atoms held. It's a magnet in rev-vdW-DF2, with up to 0.7 μB on an atom, and the learned potentials that proposed its structures take no spin. In rev-vdW-DF2's tests of this slab with Cl, CO and an adatom, a finer k-mesh than the energies' moved an energy of adsorption by up to 0.01 eV (0.8%), a wider cell (where the site was the same) by 0.007 eV (0.4%), and more held layers by 0.01 eV (0.6%), where the percentages are of those energies' mean size. r²SCAN+rVV10 makes the clean slab a stronger magnet than rev-vdW-DF2 does (0.81 μB an atom against 0.65), and can stand apart on it: counted from CH₄ and H₂, it puts a C atom 0.48 eV higher, against at most 0.13 on the pure metals without spin.", "method": "Plane-wave PAW DFT. rev-vdW-DF2 made the structures and vibrations, from starts that learned potentials proposed, and r²SCAN+rVV10, optB88-vdW and RPBE are single points on those structures. optB88-vdW is close kin to rev-vdW-DF2, so their agreement shows little, and RPBE has no dispersion, so it binds large fragments too weakly. A star marks what is adsorbed. Each fragment is alone in its cell on a clean face, where a film that grows is crowded and rough. Energies are electronic, with no zero-point energy unless they say so. The slab is Ni100, with its lowest 50 atoms held, in a cell of 1.32 nm² by 27.5 Å, with a dipole correction. Its k-mesh is 2×2 shifted for structures and 2×2 shifted for energies, which are extrapolated from a Gaussian smearing of 0.2 eV. Each energy had a search for lower electronic states. rev-vdW-DF2's also tested for a magnet, and the other methods have spin only where it found one. Free molecules and solids were relaxed in rev-vdW-DF2 too, in cells and meshes of their own, and each method has one cutoff for them and the slab. Atoms count as bonded within 1.22 times the sum of their covalent radii plus 0.1 Å, and hollows of different stacking aren't told apart. Wavenumbers are with the slab held still, so by the reduced mass the stretch of a bond to one of its atoms is too low, by up to about half where that atom is much the lighter.", "search": "The learned potential PET-MAD relaxed 112 starts, which were made by bringing the free molecule down onto the face, so a form that lies behind a barrier isn't among them. It then tried 96 changes to the lowest. Another learned potential relaxed 144 more starts. DFT relaxed 4 of the proposed structures.", "known_errors": ["Against 9 binding energies of H, O and small molecules on Ru, Rh and Ir, derived from measurements, the mean absolute error was 0.33 eV (29% of the mean size) in rev-vdW-DF2, 0.49 (43%) in r²SCAN+rVV10, 0.33 (29%) in optB88-vdW and 0.29 (25%) in RPBE. In rev-vdW-DF2, all of them were too strong. RPBE's error is mostly that of NH₃ and two alkanes, which it binds too weakly or not at all. In rev-vdW-DF2, 7 differences between them of over 0.2 eV (0.61 on average) were 25% off, and 100% had the right sign. So rev-vdW-DF2 missed our pass mark (0.2 eV and 25%, with differences under 50% off and 85% right in sign). Trends between faces are barely tested. No measured case had a halogen, a precursor or a large ligand, or was on Mo or a compound.", "A random 75 early fragments were searched again, about three times as hard and from another seed. In rev-vdW-DF2 that found a state over 0.1 eV lower (3% of a mean formation energy) in 6 of them, by at most 0.8 eV. The larger ones among them had had about 50 to 65 starts on PET-MAD, where later ones have 112."], "adsorption_energy_eV": {"reaction": "Si(CH3)3(OCH(CH2N(CH3)2)(CH3))(g) → Si(CH3)3(OCH(CH2N(CH3)2)(CH3))*", "rev-vdW-DF2": -1.45, "r²SCAN+rVV10": -1.76, "optB88-vdW": -1.66, "RPBE": 0.46, "range": "2.22 eV, 167% of their mean size (0.31 eV without RPBE)", "signs": "differ, but only by RPBE's"}, "formation_energy_eV": {"reaction": "8 CH4(g) + NH3(g) + H2O(g) + SiH4(g) → Si(CH3)3(OCH(CH2N(CH3)2)(CH3))* + 10 H2(g)", "rev-vdW-DF2": 2.96, "r²SCAN+rVV10": 3.24, "optB88-vdW": 2.64, "RPBE": 6.68, "range": "4.04 eV, 104% of their mean size (0.60 eV without RPBE)", "signs": "agree"}, "desorption": {"about": "Whole, by detailed balance with an ideal gas, assuming that every collision sticks with no barrier, on 15 sites a nm². It may react sooner. The adsorbate's atoms vibrate harmonically on a rigid slab, with imaginary modes and those under 50 cm⁻¹ raised to that, which understates the entropy of what is loosely bound.", "°C": [200, 300, 400], "rev-vdW-DF2_zero_point_change_on_adsorbing_eV": 0.01, "free_energy_of_adsorption_at_10_Pa_eV": {"rev-vdW-DF2": [0.05, 0.36, 0.66], "r²SCAN+rVV10": [-0.25, 0.05, 0.36], "optB88-vdW": [-0.15, 0.15, 0.46]}, "log10_rate_constant_per_s": {"rev-vdW-DF2": [4.3, 6.9, 8.6], "r²SCAN+rVV10": [1.1, 4.2, 6.4], "optB88-vdW": [2.1, 5.1, 7.1], "range": [3.2, 2.7, 2.2]}, "unbound_at_this_structure_or_too_weakly_bound_for_a_rate_in": ["RPBE"]}, "in_rev-vdW-DF2": {"bonded": "N to 1 Ni", "bonds_to_the_slab_Å": {"N10–Ni(s)": [2.13]}, "own_bonds_Å": {"C1–C5": 1.53, "C5–C7": 1.53, "C7–N10": 1.5, "N10–C11": 1.48, "N10–C15": 1.49, "C5–O19": 1.42, "O19–Si20": 1.68, "Si20–C21": 1.88, "Si20–C25": 1.88, "Si20–C29": 1.87}, "bader_charge_e": 0.06, "bader_charges_e": {"C1": 0.01, "C5": 0.52, "C7": 0.28, "N10": -0.91, "C11": 0.29, "C15": 0.28, "O19": -1.35, "Si20": 2.91, "C21": -0.73, "C25": -0.73, "C29": -0.7}, "work_function_eV": {"clean": 5.34, "with_it": 4.39}, "d_band_centre_of_the_bonded_atoms_when_clean_eV": -1.46, "moment_of_the_cell_μB": {"clean": 64.57, "with_it": 64.19}, "largest_move_of_a_slab_atom_Å": 0.29, "wavenumbers_cm-1": "35 49 55 61 66 87 96 115 145 155 172 184 189 193 198 212 221 225 249 257 292 309 324 344 355 423 452 494 523 594 654 666 674 687 740 751 807 829 836 838 871 906 947 977 998 1062 1066 1076 1108 1141 1156 1205 1231 1236 1244 1245 1260 1305 1342 1356 1378 1387 1391 1393 1395 1402 1404 1411 1412 1416 1419 1424 1429 1435 1437 2615 2876 2878 2883 2896 2902 2902 2942 2943 2946 2968 2972 2974 2979 2986 3005 3007 3016 3019 3035 3039", "poses_and_their_eV_above_it_on_the_structures_mesh": [["N to 1 Ni", 0.0], ["N to 1 Ni", 0.2]], "structure_Å": "C1 0.00 0.00 3.32; H2 0.25 -1.07 3.37; H3 0.31 0.47 4.27; H4 0.58 0.45 2.50; C5 -1.50 0.20 3.11; H6 -1.78 -0.26 2.12; C7 -1.80 1.69 3.07; H8 -0.99 2.22 2.55; H9 -1.82 2.03 4.12; N10 -3.08 2.14 2.41; C11 -4.24 1.38 2.93; H12 -5.16 1.82 2.53; H13 -4.18 0.33 2.60; H14 -4.26 1.40 4.03; C15 -3.27 3.56 2.82; H16 -3.37 3.62 3.92; H17 -2.40 4.16 2.50; H18 -4.18 3.96 2.35; O19 -2.24 -0.40 4.16; Si20 -2.70 -2.00 4.37; C21 -4.36 -2.30 3.55; H22 -4.68 -3.34 3.70; H23 -5.14 -1.63 3.95; H24 -4.31 -2.13 2.46; C25 -1.44 -3.20 3.66; H26 -0.48 -3.18 4.20; H27 -1.24 -3.00 2.59; H28 -1.83 -4.23 3.72; C29 -2.85 -2.19 6.22; H30 -3.56 -1.46 6.64; H31 -1.88 -2.03 6.72; H32 -3.21 -3.20 6.49; Ni(s) -3.03 2.06 0.29"}, "run_times": ["a search for a fragment's poses with the learned potential PET-MAD (132 atoms): 1,345 s on 16 vCPUs (AMD EPYC).", "relaxations with a learned potential, and not DFT (132 atoms): 35 s on one shared H100.", "rev-vdW-DF2 relaxation of a slab, 5 runs (100 to 132 atoms): 535 to 1,772 s each on 16 vCPUs (AMD EPYC, Intel Xeon).", "rev-vdW-DF2 single point on a slab, with a search for lower electronic states, 3 runs (100 to 132 atoms): 531 to 764 s each on 16 vCPUs (Intel Xeon).", "r²SCAN+rVV10 single point on a slab, with a search for lower electronic states, 2 runs (100 to 132 atoms): 937 to 1,087 s each on 16 vCPUs (AMD EPYC, Intel Xeon).", "optB88-vdW single point on a slab, with a search for lower electronic states, 2 runs (100 to 132 atoms): 837 to 870 s each on 16 vCPUs (Intel Xeon).", "RPBE single point on a slab, with a search for lower electronic states, 2 runs (100 to 132 atoms): 304 to 417 s each on 16 vCPUs (Intel Xeon).", "rev-vdW-DF2 force constants of an adsorbate by finite differences in the DFT code, 6 runs (132 atoms): 1,608 to 4,376 s each on 16 vCPUs (AMD EPYC, Intel Xeon)."]}